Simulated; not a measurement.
{"formula": "TlY2AgS4", "space_group": "Cmcm", "property": "relaxed structure and formation energy", "method": {"name": "r²SCAN", "program": "our DFT code", "known_error": "On compounds other than oxides and halides in our tests, it missed measured formation enthalpies by 0.06 eV per atom and volumes by 1.6% on average. Its competing phases and elements may have used any of our builds. Put on one zero, their energies agreed within 0.13 meV per atom in nine of ten, but about one magnetic run in fifty ended in another state."}, "notes": ["A learned potential took the relaxation's first steps, and DFT finished it. No distortion of lower symmetry was looked for, except any that an order of spins or orbitals brings, so the crystal may be unstable against one.", "The values with spin–orbit coupling rest on a further run, with no atom moved. All the others leave it out. In our tests on six compounds, our DFT code and VASP differed by 0.01 eV per atom on average in the coupling's effect on the formation energy.", "The hull is built from a list of measured and predicted phases of these elements, in the same method. Most of those were relaxed by a learned potential and then loosely by DFT, which in a few left the potential's cell as it was.", "In our tests the cohesive energies of 22 transition metals missed by 0.4 eV per atom on average, and a compound carries its elements' errors in proportion.", "Without spin–orbit coupling, which lowers free atoms of Tl, Pb, Bi and Po, the cohesive energy is too high.", "A label such as S1 counts that element's sites, in the structure's order.", "Our list of phases has no other structure of this formula, so none was compared.", "r²SCAN puts Cu's and Ag's filled d levels too high, so such a compound's gap is typically 0.6 to 1.1 eV too narrow, and can close."], "values": {"formation_energy_eV_per_atom": -1.616, "energy_above_hull_meV_per_atom": 33, "cohesive_energy_eV_per_atom": 4.74, "band_gap_eV": 1.36, "gap_is_direct": false, "least_direct_gap_eV": 1.72, "density_g_per_cm3": 5.3, "volume_Å3_per_atom": 24.2, "magnetic_order": "none", "formation_energy_with_spin_orbit_eV_per_atom": -1.596, "band_gap_with_spin_orbit_eV": 1.35, "least_direct_gap_with_spin_orbit_eV": 1.71, "dimensions_of_bonding": 3, "is_polar": false, "nearest_neighbours_Å": {"Ag–S": 2.48, "Y–S": 2.73, "Tl–S": 3.07}, "neighbours": {"Tl": "6 S (2 at 3.07 and 4 at 3.38 Å) and 2 Ag at 3.52 Å [2 more S at 3.89 Å]", "Ag": "4 S (2 at 2.48 and 2 at 2.52 Å), 4 Y at 3.37 Å and 2 Tl at 3.52 Å [AgS₄ tetrahedron, angles 106 to 120°]", "Y": "6 S at 2.73 to 2.84 Å and 2 Ag at 3.37 Å [YS₆ octahedron, angles 80 to 95°]", "S1": "4 Y at 2.84 Å", "S2": "2 Ag at 2.52 Å (106° apart), 2 Y at 2.82 Å and 2 Tl at 3.07 Å", "S3": "1 Ag at 2.48 Å, 3 Y (2 at 2.73 and 1 at 2.74 Å) and 2 Tl at 3.38 Å"}, "lowest_mixture_of_other_formulas": [{"formula": "YAgS2", "space_group": "Pnma", "share_of_atoms": 0.5, "formation_energy_eV_per_atom": -1.566, "structure_is_by_analogy": true}, {"formula": "TlYS2", "space_group": "R-3m", "share_of_atoms": 0.5, "formation_energy_eV_per_atom": -1.732, "structure_is_from": "the Materials Project"}], "energy_above_that_mixture_meV_per_atom": 33}, "structure": {"cell": {"a": 4.03, "b": 13.416, "c": 14.324}, "sites": [["Tl", "4c", 0, 0.1132, 0.25], ["Ag", "4c", 0, 0.8282, 0.25], ["Y", "8f", 0, 0.3682, 0.0652], ["S", "4a", 0, 0, 0], ["S", "4c", 0, 0.4406, 0.25], ["S", "8f", 0, 0.2642, 0.5997]], "relaxed_in": "r²SCAN", "before_relaxation": {"source": "a calculated one from the Alexandria database", "space_group": "Cmcm", "cell": {"a": 4.04, "b": 13.507, "c": 14.372}, "sites": [["Tl", "4c", 0, 0.1142, 0.25], ["Ag", "4c", 0, 0.829, 0.25], ["Y", "8f", 0, 0.3687, 0.0657], ["S", "4a", 0, 0, 0], ["S", "4c", 0, 0.4417, 0.25], ["S", "8f", 0, 0.2635, 0.5993]]}}, "notes_on_the_results": {"notes": ["Through its 6 S, Tl shares faces with 2 Tl, edges with 3 Ag and 2 Y, and corners with 2 Ag and 12 Y. Through its 4 S, Ag shares edges with 3 Tl and 4 Y, and corners with 2 Tl, 2 Ag (Ag–S–Ag 106°) and 2 Y. Through its 6 S, Y shares edges with 1 Tl, 2 Ag and 5 Y, and corners with 6 Tl, 1 Ag and 3 Y (Y–S–Y 140 to 180°).", "The formation energy is relative to hcp Tl, fcc Ag, hcp Y (ferromagnetic in r²SCAN, unlike the real metal; the moments lower that metal by about 40 meV per Y atom) and orthorhombic S₈.", "No moments survive from a start with parallel spins.", "The band gap is indirect, from Γ to the zone-boundary point k = (0, 1, 0). The least direct gap lies at Γ. Here k is in the reciprocal axes of the conventional cell."]}, "run_times": {"relaxation_and_ground_state": ["The learned potential PET-MAD, first guess at the structure, which DFT may not use (16 atoms): 11 s on 4 vCPUs (AMD EPYC).", "Our DFT code, r²SCAN single point, 2 runs (16 atoms): 26 s (20 k-points) and 30 s (24 k-points, spin-polarised) on 4 vCPUs (Intel Xeon).", "Our DFT code, r²SCAN relaxation (16 atoms, 24 k-points, 6 steps): 29 s on 4 vCPUs (Intel Xeon).", "Our DFT code, r²SCAN relaxation (16 atoms, 96 k-points, 2 steps): 10 s on 16 vCPUs (Intel Xeon).", "Our DFT code, r²SCAN single point with band energies (16 atoms, 24 k-points, bands at 60 k-points): 12 s on 16 vCPUs (Intel Xeon).", "Our DFT code, r²SCAN single point with band energies (16 atoms, 24 k-points, bands at 10 k-points): 26 s on 4 vCPUs (Intel Xeon).", "Our DFT code, r²SCAN+SOC single point with band energies (16 atoms, 20 k-points, bands at 10 k-points): 11 s on 16 vCPUs (Intel Xeon).", "Together these used 17 vCPU-minutes."]}}